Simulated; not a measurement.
{"formula": "Y4ZrZn5", "space_group": "P4/mmm", "property": "relaxed structure and formation energy", "method": {"name": "r²SCAN", "program": "dft", "known_error": "On alloys and other crystals with few anions or none in our tests, it missed measured formation enthalpies by 0.05 eV per atom and volumes by 1.5% on average. Its competing phases and elements may have used any of our builds. Put on one zero, their energies agreed within 0.13 meV per atom in nine of ten, but about one magnetic run in fifty ended in another state."}, "notes": ["A learned potential took the relaxation's first steps, and DFT finished it. No distortion of lower symmetry was looked for, except any that an order of spins or orbitals brings, so the crystal may be unstable against one.", "The hull is built from a list of measured and predicted phases of these elements, in the same method. Most of those were relaxed by a learned potential and then loosely by DFT, which in a few left the potential's cell as it was.", "In our tests the cohesive energies of 22 transition metals missed by 0.4 eV per atom on average, and a compound carries its elements' errors in proportion.", "The states at the Fermi level are averaged over about 0.1 eV.", "A label such as Y1 counts that element's sites, in the structure's order.", "The formation energy is relative to hcp Y (ferromagnetic in r²SCAN, unlike the real metal; the moments lower that metal by about 40 meV per Y atom), ω-Zr (lower in r²SCAN than its usual form) and hcp Zn.", "Our list of phases has no other structure of this formula, so none was compared."], "caution": "Some of these results are doubtful; see the notes after them.", "values": {"formation_energy_eV_per_atom": -0.356, "energy_above_hull_meV_per_atom": 17, "cohesive_energy_eV_per_atom": 3.31, "band_gap_eV": 0.0, "states_at_fermi_level_per_eV_per_atom": 0.76, "unenhanced_sommerfeld_coefficient_mJ_per_K2_per_mol_of_atoms": 1.79, "density_g_per_cm3": 5.91, "volume_Å3_per_atom": 21.72, "magnetic_order": "antiferromagnetic", "kind_of_order_is_decided_in_this_method": true, "net_moment_μB_per_formula_unit": 0.0, "dimensions_of_bonding": 3, "is_polar": false, "nearest_neighbours_Å": {"Zr–Zn": 2.91, "Y–Zn": 3.08}, "neighbours": {"Y1": "8 Zn (4 at 3.08 and 4 at 3.10 Å), 1 Zr at 3.33 Å and 5 Y (4 at 3.52 and 1 at 3.61 Å)", "Y2": "8 Zn at 3.08 Å and 6 Y (4 at 3.52, 1 at 3.61 and 1 at 3.62 Å)", "Zr": "8 Zn at 2.91 Å, 2 Y at 3.33 Å and 4 Zr at 3.52 Å", "Zn1": "8 Y at 3.08 Å", "Zn2": "4 Zr at 2.91 Å, 1 Zn at 2.99 Å and 4 Y at 3.10 Å", "Zn3": "8 Y at 3.08 Å"}, "lowest_mixture_of_other_formulas": [{"formula": "YZn", "space_group": "Pm-3m", "share_of_atoms": 0.8, "formation_energy_eV_per_atom": -0.385, "structure_is_from": "the Materials Project"}, {"formula": "ZrZn", "space_group": "Pm-3m", "share_of_atoms": 0.2, "formation_energy_eV_per_atom": -0.322, "structure_is_from": "the Materials Project"}], "energy_above_that_mixture_meV_per_atom": 17}, "structure": {"cell": {"a": 3.524, "c": 17.492}, "sites": [["Y", "2g", 0, 0, 0.1904], ["Y", "2g", 0, 0, 0.3966], ["Zr", "1a", 0, 0, 0], ["Zn", "1d", 0.5, 0.5, 0.5], ["Zn", "2h", 0.5, 0.5, 0.0854], ["Zn", "2h", 0.5, 0.5, 0.2935]], "relaxed_in": "r²SCAN", "before_relaxation": {"source": "a calculated one from the Alexandria database", "space_group": "P4/mmm", "cell": {"a": 3.537, "c": 17.593}, "sites": [["Y", "2g", 0, 0, 0.1913], ["Y", "2g", 0, 0, 0.3966], ["Zr", "1a", 0, 0, 0], ["Zn", "1d", 0.5, 0.5, 0.5], ["Zn", "2h", 0.5, 0.5, 0.0862], ["Zn", "2h", 0.5, 0.5, 0.2937]]}}, "notes_on_the_results": {"notes": ["DFT often gives a metal weak moments that the real one lacks, so this one's may not be real."]}, "run_times": {"relaxation_and_ground_state": ["The learned potential PET-MAD, first guess at the structure, which DFT may not use (10 atoms): 8 s on 4 vCPUs (AMD EPYC).", "r²SCAN single point, 8 runs: from 11 s (10 atoms, 144 k-points, light settings) to 72 s (10 atoms, 392 k-points, spin-polarised) on 4 vCPUs (AMD EPYC), summing to 3.4 min.", "r²SCAN single point, 6 runs (spin-polarised): from 11 s (20 atoms, 81 k-points, light settings) to 27 s (40 atoms, 49 k-points, light settings) on 16 vCPUs (AMD EPYC), summing to 2.0 min.", "r²SCAN relaxation, 2 runs (spin-polarised): 22 s (20 atoms, 128 k-points, 5 steps) and 24 s (10 atoms, 256 k-points, 4 steps) on 16 vCPUs (AMD EPYC).", "r²SCAN single point with band energies (20 atoms, 196 k-points, bands at 79 k-points, spin-polarised): 44 s on 16 vCPUs (AMD EPYC).", "Together these used 71 vCPU-minutes."]}}